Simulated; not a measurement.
{"property": "core-level binding energies and their shifts (XPS)", "surface": "bare RuAl(110)", "species": "HCHO (formaldehyde), adsorbed whole. Its C is bonded to 2 Ru of the surface; 1 of its H is bonded to 1 Ru of the surface; its O is bonded to 1 Al and 1 Ru of the surface.", "structure_from": "r²SCAN+rVV10 in our DFT code relaxed it, after a search with a learned potential. It's the lowest structure found in which the adsorbate stays whole, and its reactions, which may lead lower, weren't searched for. In that functional it lies at -1.96 eV from the clean slab and the free adsorbate.", "series": ["Core levels after adsorption of HCHO on bare silicides and aluminides, changing the compound"], "slab": "The slab was cut from the bulk crystal, with 4 atomic layers. The lowest 2 are held at the bulk's places. Here its cell has 32 Ru, 32 Al, C, O and 2 H in all, on 1.00 nm², which makes 1.00 of the added species per nm².", "definition": "A binding energy is the energy that takes one electron out of that atom's core shell, with the other electrons relaxed and the nuclei held, as in the main line of an X-ray photoelectron spectrum (XPS). It counts from the Fermi level. For a shift from a gas, the clean face's work function is added. A shift is this line less the other, so that a positive one is a higher binding energy. Its initial-state part is the change in the depth of the shell's Kohn–Sham level without a hole, and its final-state part is the rest, which is negative where the hole is better screened. Satellites, multiplets and vibrations are left out.", "method": "Plane-wave PAW DFT in VASP 6.6.1, in r²SCAN, RPBE and PBEsol, all on that one structure, with a cutoff of 450 eV, real-space projectors, Gaussian smearing of 0.15 eV, a Γ-centred 3×3 mesh, and the Coulomb kernel cut off across the vacuum. The PAW files are Ru, Al_GW, C, O and H. Each energy is the difference of two self-consistent total energies, with and without the hole (ΔSCF). The hole is spherical and has no spin, and the rest of the core is frozen. The runs have no spin. The electron goes to the Fermi level. Our own classical correction, for a charge and its mirror image with the calculated dipole, takes out the repulsion of the hole's periodic images. Charges are Bader's, from critic2, and count the hole's own. They're only a rough guide to a shift, since a hole makes its atom's basin swell, and the border between two atoms of one element moves easily. So a species' gain of Bader electrons overstates what the hole draws from the slab, most of all where its atom is bonded to the surface. A bond here is a distance within about 0.4 Å of the sum of two covalent radii.", "scale": "The calculation gives only differences, so each functional is made to match one measured line of each element, which no shift depends on: O 1s at 539.9 eV in H2O gas (as given by Ozaki et al., 2016); C 1s at 290.84 eV in CH4 gas (as given by Wang and Chong, 2025); Ru 3d5/2 at 280 eV from the Fermi level in ruthenium (as given by the X-Ray Data Booklet); Al 2p3/2 at 72.7 eV from the Fermi level in aluminium (as given by Preobrajenski et al., 2021).", "known_errors": "Our lab check was on faces of metals, clean and with atoms or small molecules. r²SCAN missed 19 measured shifts of the substrate's own top atoms by 0.07 eV on average, or 20% of their mean size (RPBE by 0.06 eV and PBEsol by 0.06 eV), and by 0.1 at most, and had the right sign in 15 of the 15 of 0.2 eV or more. It missed 34 binding energies by 0.20 eV on average, or 0.05% (RPBE by 0.26 eV and PBEsol by 0.27 eV), and by 0.7 at most. In a change of those from one species or surface to another it missed by 0.29 eV, or 23% of the changes' mean size. That met our own marks. It had no case like this one, with such a species on this sort of substrate, so these values' errors may be larger. The scale of Ru and Al is set in a metallic crystal, and carries over to other materials less well. On such scales r²SCAN's binding energies of gases were off from measurements by -0.1 to +0.1 eV for Sn, -1.2 to -0.3 eV for Ti, -1.1 to -0.3 eV for Cr, +0.3 to +0.4 eV for Fe and +0.2 to +0.9 eV for Co (at most 0.3%), and no other element was tested. A distance between such a line and another element's has that error too, and shifts between like compounds should be surer. On the molecules by which we chose the PAW files, r²SCAN's shifts differed on average from those of all-electron PySCF, whose whole core relaxes, by 0.03 eV for O (2%; 8 molecules; 0.05 eV in the final-state part alone), 0.05 eV for C (1%; 10 molecules; 0.03 eV in the final-state part alone), 0.34 eV for Ru (5%; 3 molecules; 0.07 eV in the final-state part alone) and 0.15 eV for Al (6%; 6 molecules; 0.09 eV in the final-state part alone). In tests on Al, Cu or Ru, a line moved by 0.02 eV on average and 0.07 at most with the holes twice as far apart, at the same coverage (6 holes, in PBEsol); by 0.01 eV on average and 0.02 at most with a finer k-mesh (6 holes, in PBEsol); by 0.04 eV on average and 0.14 at most with a cutoff of 600 eV and exact projectors (6 holes, in r²SCAN). At the top of a tall species the holes' distance moved one by 0.11 eV. No thicker slab of a metal was tested. No shift of a surface species from a free molecule was checked against measurements, and such a one also has the error of the face's vacuum level. The lines are for this coverage, and include the field of the species in the other cells. In three PBEsol tests outside metals, a quarter of the coverage moved a line by 0.14 to 0.37 eV, or 14 to 27% of the species' change to the vacuum level. A line also depends on its structure: bonds 0.02 Å shorter moved one molecule's Hf 4f by 0.22 eV.", "substrate": {"about": "Its own lines are of a hole in a supercell of 128 atoms of the bulk crystal, at the slab's calculated lattice. The scales' crystals have lattices of their own, so even a pure metal's line can differ a little from the one that sets its scale.", "binding_energy_eV": {"Ru 3d5/2": {"r²SCAN": 278.67, "RPBE": 278.71, "PBEsol": 278.68}, "Al 2p3/2": {"r²SCAN": 71.62, "RPBE": 71.71, "PBEsol": 71.67}}, "clean_face's_work_function_eV": {"r²SCAN": 4.75, "RPBE": 4.58, "PBEsol": 4.8}, "work_function_with_the_species_in_r²SCAN_eV": 4.6}, "lines": [{"line": "O 1s", "atom": "O1", "which_is": "O in HCHO, bonded to C, and to Al and Ru of the surface", "atoms_like_it_with_itself": 1, "bond_lengths_ang": {"C": [1.37], "surface Al": [1.89], "surface Ru": [2.24]}, "height_over_the_clean_face's_outermost_heavy_atom_ang": 1.6, "binding_energy_eV": {"r²SCAN": 531.12, "RPBE": 531.15, "PBEsol": 531.31}, "shifts": [{"from": "free HCHO's O bonded to C", "eV": {"r²SCAN": -3.58, "RPBE": -3.73, "PBEsol": -3.5}, "initial-state_part_in_r²SCAN_eV": 0.89, "final-state_part_in_r²SCAN_eV": -4.47}], "in_r²SCAN": {"bader_charge_without_and_with_the_hole_e": [-1.26, -0.81], "species'_gain_of_bader_electrons_with_the_hole": 0.63, "correction_for_the_hole's_images_already_included_eV": 0.0}}, {"line": "C 1s", "atom": "C2", "which_is": "C in HCHO, bonded to 2 H and O, and to 2 Ru of the surface", "atoms_like_it_with_itself": 1, "bond_lengths_ang": {"H": [1.09, 1.23], "O": [1.37], "surface Ru": [2.14, 2.15]}, "height_over_the_clean_face's_outermost_heavy_atom_ang": 1.7, "binding_energy_eV": {"r²SCAN": 285.57, "RPBE": 285.59, "PBEsol": 285.68}, "shifts": [{"from": "free HCHO's C bonded to 2 H and O", "eV": {"r²SCAN": -4.32, "RPBE": -4.3, "PBEsol": -4.11}, "initial-state_part_in_r²SCAN_eV": 0.42, "final-state_part_in_r²SCAN_eV": -4.74}], "in_r²SCAN": {"bader_charge_without_and_with_the_hole_e": [0.29, -0.54], "species'_gain_of_bader_electrons_with_the_hole": 0.84, "correction_for_the_hole's_images_already_included_eV": 0.0}}, {"line": "Ru 3d5/2", "atom": "Ru3", "which_is": "surface Ru bonded to 6 Al and 4 Ru, and to C and O of the species", "atoms_like_it_with_itself": 1, "bond_lengths_ang": {"Al": [2.54, 2.57, 2.58, 2.69, 2.7, 2.72], "Ru": [2.85, 3.02, 3.05, 3.05], "species C": [2.14], "species O": [2.24]}, "height_over_the_clean_face's_outermost_heavy_atom_ang": 0.1, "binding_energy_eV": {"r²SCAN": 278.98, "RPBE": 278.99, "PBEsol": 278.98}, "shifts": [{"from": "the substrate's own line", "eV": {"r²SCAN": 0.31, "RPBE": 0.29, "PBEsol": 0.3}, "initial-state_part_in_r²SCAN_eV": 0.38, "final-state_part_in_r²SCAN_eV": -0.07}], "in_r²SCAN": {"bader_charge_without_and_with_the_hole_e": [-1.22, -1.16], "correction_for_the_hole's_images_already_included_eV": 0.0}}, {"line": "Al 2p3/2", "atom": "Al4", "which_is": "surface Al bonded to 6 Ru and 3 Al, and to O of the species", "atoms_like_it_with_itself": 1, "bond_lengths_ang": {"Ru": [2.52, 2.54, 2.59, 2.59, 2.7, 2.76], "Al": [2.91, 2.94, 2.99], "species O": [1.89]}, "height_over_the_clean_face's_outermost_heavy_atom_ang": 0.1, "binding_energy_eV": {"r²SCAN": 72.27, "RPBE": 72.33, "PBEsol": 72.29}, "shifts": [{"from": "the substrate's own line", "eV": {"r²SCAN": 0.65, "RPBE": 0.62, "PBEsol": 0.62}, "initial-state_part_in_r²SCAN_eV": 0.67, "final-state_part_in_r²SCAN_eV": -0.02}], "in_r²SCAN": {"bader_charge_without_and_with_the_hole_e": [1.97, 0.8], "correction_for_the_hole's_images_already_included_eV": 0.0}}, {"line": "Ru 3d5/2", "atom": "Ru5", "which_is": "surface Ru bonded to H, 6 Al and 4 Ru, and to C of the species", "atoms_like_it_with_itself": 1, "bond_lengths_ang": {"H": [1.78], "Al": [2.5, 2.6, 2.6, 2.6, 2.66, 2.76], "Ru": [2.85, 2.96, 3.01, 3.05], "species C": [2.15]}, "height_over_the_clean_face's_outermost_heavy_atom_ang": 0.1, "binding_energy_eV": {"r²SCAN": 278.88, "RPBE": 278.91, "PBEsol": 278.88}, "shifts": [{"from": "the substrate's own line", "eV": {"r²SCAN": 0.21, "RPBE": 0.2, "PBEsol": 0.2}, "initial-state_part_in_r²SCAN_eV": 0.26, "final-state_part_in_r²SCAN_eV": -0.05}], "in_r²SCAN": {"bader_charge_without_and_with_the_hole_e": [-1.5, -1.41], "correction_for_the_hole's_images_already_included_eV": 0.0}}], "agreement_of_the_functionals": {"shifts_whose_sign_they_agree_on": 5, "shifts_whose_sign_they_disagree_on": 0, "their_mean_span": "0.10 eV, or 6% of the shifts' mean size"}, "clean_face's_top_atoms'_binding_energies_in_r²SCAN_eV": ["Ru bonded to 6 Al and 4 Ru, 0.0 Å deep: 278.53", "Al bonded to 6 Ru and 4 Al, 0.0 Å deep: 71.71", "Al bonded to 8 Ru and 6 Al, 2.1 Å deep: 71.68", "Ru bonded to 8 Al and 6 Ru, 2.1 Å deep: 278.81"], "structure": {"about": "In Å, with z along the outward normal. The atoms with lines are numbered, and the rest of the species and the slab's nearest atoms follow.", "cell_ang": [[11.907, 0.0, 0.0], [-5.954, 8.42, 0.0], [0.0, 0.0, 19.0]], "atoms": ["O1 0.00 0.00 0.00", "C2 -0.66 -1.20 0.04", "Ru3 0.78 -1.45 -1.51", "Al4 -0.61 0.86 -1.56", "Ru5 -2.06 -1.48 -1.56", "H -0.38 -1.81 0.91", "H -1.88 -1.07 0.16", "Al -3.56 -3.48 -1.62", "Ru -2.14 2.86 -1.63", "Ru 0.90 2.90 -1.66", "Al 2.33 -3.45 -1.64", "Al -0.59 -3.62 -1.67", "Al -0.59 -1.41 -3.69", "Ru -2.08 0.69 -3.69", "Ru 0.87 0.70 -3.68", "Al -3.54 0.65 -1.62", "Al -3.60 -1.41 -3.72", "Al 2.38 0.72 -1.66", "Al 2.36 -1.41 -3.72", "Al -0.61 2.81 -3.72", "Ru -2.10 -3.50 -3.72", "Ru -5.07 -1.40 -1.61", "Ru 0.89 -3.51 -3.72", "Ru 3.83 -1.37 -1.64"]}, "run_times": ["the ground state of a slab in VASP, in PBEsol and then RPBE and then r²SCAN (68 atoms): 914 s on 16 vCPUs (AMD EPYC).", "a core hole of a slab in VASP, in PBEsol and then RPBE and then r²SCAN, 5 runs (68 atoms): 660 to 11,812 s each on 16 vCPUs (AMD EPYC, Intel Xeon)."]}